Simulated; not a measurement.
{"formula": "LaPt2Ga", "space_group": "Pnma", "property": "Bader charges", "method": {"name": "r²SCAN, with Bader's analysis of the density", "program": "our DFT code", "known_error": "In our tests on over 100 crystals, our DFT code's and VASP's mean charges of an element differed by 0.01 e in the median, and by about 0.3 e at most, in perchlorates, where our DFT code's match a calculation with all the electrons."}, "notes": ["A Bader charge is not an oxidation state: in a salt it's usually smaller, and in an alloy it also counts how the atoms share the space.", "Our own script averages the atoms' charges, and gives any maximum of the density on a bond between two like atoms of a non-metal or metalloid to those atoms.", "Electrons between the atoms, as in an electride, count as an atom's unless the density has a maximum there.", "The values leave out spin–orbit coupling."], "caution": "The crystal's structure or ground state is in some doubt; see the notes after the results.", "structure": {"cell": {"a": 7.293, "b": 4.275, "c": 10.679}, "sites": [["La", "4c", 0.1608, 0.25, 0.1391], ["Pt", "4c", 0.1301, 0.25, 0.8094], ["Pt", "4c", 0.2156, 0.25, 0.438], ["Ga", "4c", 0.4676, 0.25, 0.8947]], "relaxed_in": "r²SCAN", "starting_structure": "a calculated one from the Open Quantum Materials Database"}, "values": {"mean_charges_e": {"La": 1.7, "Pt": -1.15, "Ga": 0.6}, "mean_basin_volumes_Å3": {"La": 20.7, "Pt": 24.6, "Ga": 13.4}}, "ground_state": {"method": "r²SCAN", "program": "our DFT code", "energy_above_hull_meV_per_atom": 0, "magnetic_order": "none"}, "notes_on_the_results": {"notes": ["The remaining notes are on the crystal's structure and ground state.", "Learned potentials relaxed some other structures of this formula and put them higher, and DFT didn't calculate them, so one may still be lower."]}, "run_times": {"this_property": ["Our DFT code, r²SCAN single point with Bader charges (16 atoms, 270 k-points): 26 s on 16 vCPUs (AMD EPYC)."]}}